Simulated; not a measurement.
{"formula": "MoGe2", "space_group": "I4/mmm", "property": "thermal expansion", "method": {"name": "the quasi-harmonic approximation to first order (Grüneisen's relation), by finite displacements in r²SCAN", "program": "The DFT code for the forces and stresses, with our own scripts for the phonons and their sums", "known_error": "In our test of r²SCAN on 24 metals, mostly elements, the mean coefficient near 300 K was typically 10% from the measured one, and nine in ten were within 27%, while along an axis r²SCAN and PBEsol differed by up to 7 × 10⁻⁶/K in seven metals, and by 17 in a layered one."}, "notes": ["The phonons are frozen waves at 2 special wavevectors, in supercells of up to 12 atoms, with the crystal pulled and pushed by up to 0.8%.", "The modes and the stiffness are kept as at 0 K, so above 300 K a real crystal's coefficient usually rises further than these do.", "The full quasi-harmonic approximation, which lets the crystal soften as it swells, is no surer than the first order. Here the full approximation takes each frequency as a straight line in the strain. In our test on seven cubic crystals, a fifth to a third of its rise over the first-order value came from that simplification.", "In our test, a finer set of wavevectors typically moved the Grüneisen parameter of a group of modes by under 0.1, but by up to 0.4, and its mean frequency by up to 6%.", "The listed modes are at the volume of 0 K, and their Grüneisen parameters are for pressure from all sides. A single mode's is less sure than a group's, above all at a low frequency.", "In a metal the axes are much less sure than their mean.", "Left out are defects, melting and other changes of phase, and any anharmonicity beyond the modes' shift with strain.", "A mean coefficient is over the directions, and at one temperature unless a range is named. The bulk moduli are Reuss's bound. Those at 0 and 300 K are the static lattice's at those temperatures' volumes, so they have only the softening that comes from swelling. The modes are grouped by frequency, and their Grüneisen parameters are weighted by heat capacity. Those, the thermal pressures and any compliances are at the volume of 0 K with zero-point motion, and the mean coefficient is the thermal pressure over three times the modulus there.", "Wavevectors q are in the reciprocal axes of the conventional cell.", "The remaining notes are on the crystal's structure and ground state.", "A real form can lie above another if it is made at high pressure or temperature. DFT can also misrank two forms, as r²SCAN puts rutile above anatase, and hcp Co above bcc."], "values": {"mean_linear_expansion_at_300_K_1e-6_per_K": 9.4, "expansion_by_axis_at_300_K_1e-6_per_K": {"a": 8.2, "b": 8.2, "c": 11.8}, "thermal_pressure_by_axis_at_300_K_MPa_per_K": {"a": 4.5, "b": 4.5, "c": 5.6}, "compliances_at_0_K_per_TPa": {"S11 + S12": 2.53, "S13": -0.58, "S33": 3.04}, "mean_linear_expansion_by_temperature_1e-6_per_K": {"100 K": 5.7, "200 K": 8.6, "300 K": 9.4, "400 K": 9.7, "500 K": 9.9, "700 K": 10.1, "1000 K": 10.2, "1300 K": 10.3}, "mean_linear_expansion_from_300_to_1000_K_1e-6_per_K": 10.0, "fully_quasi_harmonic_expansion_at_300_K_1e-6_per_K": 9.9, "electrons_part_of_expansion_1e-6_per_K": 0.1, "mean_gruneisen_parameter_at_300_K": 1.9, "mean_frequency_by_third_of_the_modes_cm-1": {"lowest": 141, "middle": 189, "highest": 236}, "gruneisen_parameter_by_third_of_the_modes": {"lowest": 1.8, "middle": 2.0, "highest": 1.9}, "part_of_mean_expansion_by_third_of_the_modes_1e-6_per_K": {"lowest": 3.1, "middle": 3.3, "highest": 3.0}, "thermal_pressure_at_300_K_MPa_per_K": 4.9, "zero_point_swelling_percent_of_volume": 0.41, "volume_at_300_K_Å3_per_atom": 15.19, "density_at_300_K_g_per_cm3": 8.79, "static_bulk_modulus_GPa": 176, "bulk_modulus_at_0_K_GPa": 173, "bulk_modulus_at_300_K_GPa": 169, "heat_capacity_at_constant_pressure_at_300_K_J_per_K_mol_atoms": 23.8, "specific_heat_at_300_K_J_per_g_K": 0.295, "electrons_part_of_heat_capacity_J_per_K_mol_atoms": 0.1, "calculated_wavevectors": [{"at": "q = (1/4, 0, 3/4)", "percent_of_zone": 50.0, "modes_as_cm-1_and_gruneisen_parameter": [[119, 2.0], [125, 2.0], [150, 2.1], [164, 1.5], [190, 2.42], [196, 2.34], [208, 1.76], [244, 1.8], [253, 1.7]]}, {"at": "q = (1/2, 1/4, 1/4)", "percent_of_zone": 50.0, "modes_as_cm-1_and_gruneisen_parameter": [[138, 1.9], [150, 1.3], [169, 1.8], [184, 2.08], [195, 1.77], [202, 1.63], [222, 2.05], [231, 2.11], [256, 1.79]]}]}, "measured": ["Measured: density 8.91 g/cm³ (β, MoSi2 type, calculated from X-ray cell).", "Measured: density 8.91 g/cm³ (β, MoSi2 type, X-ray).", "Measured on Ge2Mo (Pnma): volume 15.65 Å³/atom (diffraction)."], "structure": {"cell": {"a": 3.319, "c": 8.192}, "sites": [["Mo", "2a", 0, 0, 0], ["Ge", "4e", 0, 0, 0.3384]], "relaxed_in": "r²SCAN", "starting_structure": "a calculated one from the Materials Project"}, "ground_state": {"method": "r²SCAN", "program": "dft", "energy_above_hull_meV_per_atom": 47, "magnetic_order": "none"}, "notes_on_the_results": {"notes": ["The wavevectors were chosen by the learned potentials PET-OMAD and PET-MAD, which give 10.1 and 8.8 × 10⁻⁶/K for the mean coefficient at 300 K, on structures that the potentials relaxed and DFT didn't. In our tests such a set typically missed a denser one's mean coefficient by 1%, and one time in ten by 4%, and an axis by three times as much.", "No mode at these wavevectors has a negative Grüneisen parameter.", "In DFT the crystal has no imaginary mode at the wavevectors that were calculated for these numbers, near the volume that zero-point motion gives it. The electrons are smeared by 0.25 eV, which can hide an instability that comes from states near the Fermi level. The crystal is stable throughout the zone in the learned potentials PET-OMAD, PET-MAD and PET-OMat, on structures that the potentials relaxed and DFT didn't.", "A separate calculation of its harmonic spectrum, by frozen waves, found no imaginary mode at its own wavevectors.", "The remaining notes are on the crystal's structure and ground state.", "The crystal lies 47 meV per atom above another structure of this formula, a measured one (COD 1528384) in space group Pnma."]}, "run_times": {"this_property": ["The learned potential PET-OMAD, relaxation, and quasi-harmonic phonons in supercells (3-atom unit cell): 52 s on 4 vCPUs (AMD EPYC).", "The learned potential PET-MAD, relaxation, and quasi-harmonic phonons in supercells (3-atom unit cell): 94 s on 4 vCPUs (AMD EPYC).", "The learned potential PET-OMat, relaxation, and quasi-harmonic phonons in supercells (3-atom unit cell): 53 s on 4 vCPUs (AMD EPYC).", "r²SCAN single point, 27 runs: from 10 s (3 atoms, 3,087 k-points) to 40 s (12 atoms, 144 k-points) on 4 vCPUs (AMD EPYC), summing to 11 min.", "r²SCAN single point, 17 runs (12 atoms): from 7 s (144 k-points) to 22 s (180 k-points) on 16 vCPUs, summing to 3.8 min.", "Together these used 1.9 vCPU-hours."]}}